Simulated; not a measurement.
{"formula": "TaB2", "space_group": "I4_1/amd", "property": "Raman spectrum", "method": {"name": "harmonic modes at Γ, from force constants by perturbation theory in r²SCAN", "program": "The DFT code, with our own scripts for the modes and their symmetries", "known_error": "In our tests on 8 metals, half of 23 measured Raman lines were met within 2.1%, but three were 13 to 15% off."}, "notes": ["Only a few kinds of bond are examined in naming a mode's motion, so it may also stretch others.", "The lines' areas aren't calculated.", "The k-points can move a metal's low modes far: in our tests a denser mesh raised one by half in one metal, and made a large imaginary one real in another.", "The values leave out spin–orbit coupling."], "caution": "Some of these results are doubtful; see the notes after them.", "structure": {"origin_choice": 2, "cell": {"a": 3.189, "c": 10.739}, "sites": [["Ta", "4a", 0, 0.75, 0.125], ["B", "8e", 0, 0.25, 0.2917]], "relaxed_in": "r²SCAN", "starting_structure": "a calculated one from the Alexandria database"}, "values": {"lines_allowed_by_symmetry": 6, "strongest_line_cm-1": null, "strongest_line_percent_of_area": null, "strongest_line_efficiency_1e-9_per_cm_per_sr": null, "total_efficiency_1e-9_per_cm_per_sr": null, "lines": [{"frequency_cm-1": 142, "symmetry": "Eg", "kinetic_energy_and_motion": "Ta 99%"}, {"frequency_cm-1": 173, "symmetry": "B1g", "kinetic_energy_and_motion": "Ta 100%"}, {"frequency_cm-1": 540, "symmetry": "Eg", "kinetic_energy_and_motion": "B 100%"}, {"frequency_cm-1": 676, "symmetry": "B1g", "kinetic_energy_and_motion": "B 100%"}, {"frequency_cm-1": 683, "symmetry": "Eg", "kinetic_energy_and_motion": "B 100%; stretches B–B"}, {"frequency_cm-1": 770, "symmetry": "A1g", "kinetic_energy_and_motion": "B 100%; stretches B–B"}], "optical_modes_by_where_symmetry_allows_them": {"Raman": "A1g + 2B1g + 3Eg", "infrared": "A2u + 2Eu", "neither Raman nor infrared": "B2u"}}, "ground_state": {"method": "r²SCAN", "program": "dft", "energy_above_hull_meV_per_atom": 75, "magnetic_order": "none"}, "notes_on_the_results": {"notes": ["In r²SCAN the crystal has no gap, so any laser would be in resonance.", "A separate calculation of its harmonic spectrum, by frozen waves, found no imaginary mode at its own wavevectors.", "The remaining notes are on the crystal's structure and ground state.", "Another structure of this formula, a measured one (COD 1510838) in space group P6/mmm, lies 11 meV per atom below the crystal."]}, "run_times": {"this_property": ["r²SCAN DFPT Γ-point phonons with their ground state (6 atoms, 1,728 k-points): 2.8 min on 16 vCPUs (AMD EPYC)."]}}